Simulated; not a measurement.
{"step": "(Cp)* → CHCHCHCHCH*", "abbreviations": {"Cp": "cyclopentadienyl, C5H5"}, "face": "MnP-type RhSi(011)", "about": "Part of a network of reactions for the thermal atomic layer deposition of RhSi on itself. The slab was cut from the crystal at rev-vdW-DF2's lattice (a = 5.570, b = 3.107, c = 6.393 Å), and is 7.0 Å thick, with its lowest 50% of atoms held and Si outermost. In rev-vdW-DF2 it had the lowest surface energy of 38 endings of 9 low-index faces that aren't polar, each in its smallest cell, at chemical potentials midway between those of the film's equilibria with its two neighbouring solids. In rev-vdW-DF2's tests of this slab with Cl, CO and an adatom, a finer k-mesh than the energies' moved an energy of adsorption by up to 0.02 eV (1.2%), and more held layers by 0.05 eV (3.8%), where the percentages are of those energies' mean size. The film is taken to be this form of the crystal, though it may grow in another, or be amorphous.", "method": "Plane-wave PAW DFT in our DFT code. rev-vdW-DF2 made the structures and vibrations, from starts that learned potentials proposed, and r²SCAN+rVV10, optB88-vdW and RPBE are single points on those structures. optB88-vdW is close kin to rev-vdW-DF2, so their agreement shows little, and RPBE has no dispersion, so it binds large fragments too weakly. A star marks what is adsorbed. Each fragment is alone in its cell on a clean face, where a film that grows is crowded and rough. Energies are electronic, with no zero-point energy unless they say so. The slab is Rh48Si48, with its lowest 48 atoms held, in a cell of 1.58 nm² by 25 Å, with a dipole correction. Its k-mesh is 2×2 shifted for structures and 2×2 shifted for energies, which are extrapolated from a Gaussian smearing of 0.2 eV. Each energy had a search for lower electronic states. rev-vdW-DF2's also tested for a magnet, and the other methods have spin only where it found one. Wavenumbers are with the slab held still, so by the reduced mass the stretch of a bond to one of its atoms is too low, by up to about half where that atom is much the lighter. Reactants and products are each at their lowest found, and apart, from runs that aren't among those timed here. Atoms count as bonded within 1.22 times the sum of their covalent radii plus 0.1 Å, and hollows of different stacking aren't told apart.", "search": "The learned potential PET-MAD began 18 scans and 40 guesses with the bonds half made, and refined the lowest, which it also tried at 24 other places. Another learned potential climbed from 32 copies of the lowest tops. DFT tried 4 of the lowest paths, and a lower one may exist. Moves between sites and conformers are taken to be faster than the step. One calculator jumped between all these structures, which is the likely cause of any warning on its trajectory's energy.", "known_errors": ["Against 15 barriers of small molecules on Ru, Rh, Ir and NiAl, derived from measurements (three are those of functionals that match molecular beams, one of them RPBE), the mean absolute error was 0.41 eV (46% of the mean size) in rev-vdW-DF2, 0.50 (55%) in r²SCAN+rVV10, 0.35 (39%) in optB88-vdW and 0.16 (18%) in RPBE. On average rev-vdW-DF2 put the 7 from the gas 0.56 eV (77%) too low, the 5 splittings on the surface 0.29 eV (31%) too low and the 3 recombinations 0.28 eV (22%) too high. In rev-vdW-DF2, 29 differences between them of over 0.2 eV (0.87 on average) were 58% off, and 86% had the right sign. So rev-vdW-DF2 missed our pass mark (0.2 eV and 25%, with differences under 50% off and 85% right in sign). RPBE met it. Trends between faces are barely tested. No measured case had a halogen, a precursor or a large ligand, or was on Mo or a silicide.", "A random 162 steps were searched again on PET-MAD alone, about three times as hard and from another seed. In rev-vdW-DF2 its top was over 0.1 eV lower (about 14% of a typical barrier) in 24, and that much higher in 11. Only 10 of the lower ones were converged saddles that lead to the products, and those were at most 0.5 eV lower.", "As a test of the program alone, VASP made r²SCAN+rVV10 single points on the same structures for 1099 steps of smaller fragments without spin. Its barriers differed from our DFT code's by a mean 0.004 eV (0.6% of their mean size), and by at most 0.03."], "outcome": "The top is a saddle that was converged on DFT's forces, with a negative curvature along its mode. DFT relaxations from its two sides gave the structures before and after it. Those could stop at 0.05 eV/Å, so either may be a shelf and no true minimum.", "top_above_the_reactants_eV": {"rev-vdW-DF2": 1.84, "r²SCAN+rVV10": 1.9, "optB88-vdW": 1.81, "RPBE": 1.83, "range": "0.09 eV, 5% of their mean size (0.09 eV without RPBE)"}, "reaction_energy_eV": {"rev-vdW-DF2": 0.46, "r²SCAN+rVV10": 0.33, "optB88-vdW": 0.52, "RPBE": 0.79, "range": "0.46 eV, 88% of their mean size (0.19 eV without RPBE)", "signs": "agree"}, "rates": {"about": "By transition-state theory, at kT/h over the highest in free energy of the top and the two sides, with no tunnelling, diffusion or count of equivalent paths. Where two fragments meet, a constant is per site, and is to be multiplied by both coverages. The adsorbate's atoms vibrate harmonically on a rigid slab, with imaginary modes and those under 50 cm⁻¹ raised to that, which understates the entropy of what is loosely bound.", "°C": [200, 300, 400], "forward": {"rev-vdW-DF2_zero_point_change_to_the_top_eV": -0.11, "rev-vdW-DF2_prefactor_over_the_top_at_300_°C_per_s": "2.5e+12", "log10_rate_constant_per_s": {"rev-vdW-DF2": [-6.0, -2.7, -0.4], "r²SCAN+rVV10": [-6.7, -3.3, -0.9], "optB88-vdW": [-5.7, -2.5, -0.2], "RPBE": [-5.9, -2.6, -0.4], "range": [1.0, 0.8, 0.7], "range_without_RPBE": [1.0, 0.8, 0.7]}}, "backward": {"rev-vdW-DF2_zero_point_change_to_the_top_eV": -0.08, "rev-vdW-DF2_prefactor_over_the_top_at_300_°C_per_s": "4.5e+13", "log10_rate_constant_per_s": {"rev-vdW-DF2": [-0.3, 2.2, 4.0], "r²SCAN+rVV10": [-2.4, 0.5, 2.5], "optB88-vdW": [0.7, 3.0, 4.7], "RPBE": [3.4, 5.3, 6.6], "range": [5.8, 4.8, 4.1], "range_without_RPBE": [3.1, 2.5, 2.2]}}}, "in_rev-vdW-DF2": {"apart": {"(Cp)*": "C to 1 Si", "CHCHCHCHCH*": "C to 1 Rh and 1 Si (×2); C to 1 Rh; C to 1 Si"}, "along_the_path": {"before": {"eV_against_the_top_on_the_structures_mesh": -1.61, "parting_C7–C9_Å": 1.54, "bonded": "C to 1 Si (×2); C to 1 Rh"}, "top": {"eV_against_the_top_on_the_structures_mesh": 0.0, "parting_C7–C9_Å": 2.73, "bonded": "C to 1 Si (×2); C to 1 Rh"}, "after": {"eV_against_the_top_on_the_structures_mesh": -0.81, "parting_C7–C9_Å": 3.48, "bonded": "C to 1 Si; C to 2 Rh; C to 1 Rh and 1 Si"}}, "at_the_top": {"bonds_to_the_slab_Å": {"C5–Si(s)": [2.02], "C7–Rh(s)": [1.96], "C9–Si(s)": [1.84]}, "own_bonds_Å": {"C1–C3": 1.37, "C3–C5": 1.46, "C5–C7": 1.5, "C1–C9": 1.42}, "bader_charge_e": -1.28, "bader_charges_e": {"C1": -0.01, "C3": -0.02, "C5": -0.47, "C7": -0.21, "C9": -0.78}, "work_function_eV": {"clean": 4.84, "with_it": 4.47}, "d_band_centre_of_the_bonded_atoms_when_clean_eV": -2.05, "largest_move_of_a_slab_atom_Å": 0.3, "wavenumbers_cm-1": "129i 63 121 166 223 367 425 488 567 575 635 660 765 794 855 896 934 1009 1088 1123 1154 1255 1270 1387 1489 2867 2982 2992 3025 3072", "structure_Å": "C1 0.00 0.00 3.00; H2 0.61 -0.21 3.89; C3 -1.19 -0.68 2.90; H4 -1.40 -1.49 3.60; C5 -2.20 -0.37 1.90; H6 -3.23 -0.50 2.31; C7 -2.08 0.93 1.17; H8 -2.32 1.85 1.72; C9 0.48 1.00 2.12; H10 1.22 1.69 2.55; Si(s) -2.15 -1.48 0.21; Rh(s) -1.94 0.84 -0.79; Si(s) 0.31 1.13 0.30"}}, "run_times": ["a search for a fragment's poses with the learned potential PET-MAD (106 atoms): 732 s on 16 vCPUs (AMD EPYC).", "a search for a step's saddles with the learned potential PET-MAD (106 atoms): 763 s on 16 vCPUs (AMD EPYC).", "rev-vdW-DF2 search for a saddle and its ends in our DFT code, with the learned potential PET-MAD choosing the steps, 2 runs (106 atoms): 705 to 1,635 s each on 16 vCPUs (AMD EPYC).", "rev-vdW-DF2 relaxation of a slab in our DFT code (96 atoms): 34 s on 16 vCPUs (AMD EPYC).", "rev-vdW-DF2 single point on a slab in our DFT code, with a search for lower electronic states, 3 runs (96 to 106 atoms): 30 to 515 s each on 16 vCPUs (AMD EPYC).", "r²SCAN+rVV10 single point on a slab in our DFT code, with a search for lower electronic states, 2 runs (96 to 106 atoms): 125 to 138 s each on 16 vCPUs (AMD EPYC).", "optB88-vdW single point on a slab in our DFT code, with a search for lower electronic states, 2 runs (96 to 106 atoms): 26 to 39 s each on 16 vCPUs (AMD EPYC).", "RPBE single point on a slab in our DFT code, with a search for lower electronic states, 2 runs (96 to 106 atoms): 19 to 134 s each on 16 vCPUs (AMD EPYC, Intel Xeon).", "searches for saddles and their ends with a learned potential, and not DFT (106 atoms): 24 s on one shared H100.", "rev-vdW-DF2 force constants of an adsorbate by finite differences in our DFT code, 2 runs (106 atoms): 673 to 1,806 s each on 16 vCPUs (AMD EPYC, Intel Xeon)."]}